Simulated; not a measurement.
{"material": "LaAl₀.₂₅Ga₀.₇₅O₃/BiAlO₃ on BiAlO₃(001)", "family": "junctions of perovskite oxides", "design": {"substrate": "BiAlO3", "face": "001", "first": "LaAl0.25Ga0.75O3", "second": "BiAlO3"}, "junction": "LaAl₀.₂₅Ga₀.₇₅O₃/BiAlO₃ on BiAlO₃(001)", "structure": "perovskite", "substrate": "BiAlO₃", "face": "(001)", "method": {"program": "dft", "version": "0.2.0 for most permittivities and relaxations of superlattices", "settings": "PAW at 520 eV. Each layer is relaxed in r²SCAN as a strained bulk crystal. Its band edges are those of a dielectric-dependent hybrid, which is PBE0 with its share of exact exchange set once to the inverse of the layer's electronic permittivity in r²SCAN. r²SCAN adds the shifts from a finer k-mesh and from spin–orbit coupling. The potentials at the atoms of an r²SCAN superlattice line up the two layers, whose middles are held while the interfaces relax, and the barriers are the mean of its two interfaces'."}, "check_against_measurements": {"summary": "The barrier for holes was compared with five measured junctions (Schafranek et al., 2011; Treske et al., 2015; Baniecki et al., 2017; Kim et al., 2019; Hoffmann et al., 2026), which are too few for a verdict. Two of the five are photoemission values that their authors think 0.3 and 0.4 eV too small, and two more junctions were left out since laboratories disagree. Its mean error was 0.58 eV in a value, more than the measured values' mean size of 0.34 eV, and 0.43 eV in a change between two junctions, which beats predicting no change (0.73 eV) only through one of the five. Two barriers calculated as 1.1 eV were measured as 0.16 and 0.30 eV, and one calculated as −0.54 eV as 0.15 eV. HSE06, which hadn't been chosen beforehand, did better on the same five, with 0.37 eV in a value and 0.16 eV in a change. The barrier for electrons did worse than predicting no change, with a mean error of 1.2 eV on six junctions, whose values were derived from valence offsets and gaps, or from tunnelling fits that their authors call underestimates (Kim et al., 2017 and 2019; Cho et al., 2021). Alloys and the gaps are unchecked.", "properties": {"barrier for holes": {"bar": "missed, with too few cases, an error in a change of 0.43 eV, against a bar of 0.35 and 0.73 for predicting no change, and an error in a value of 0.58 eV, against a bar of 0.17", "least_change_taken_as_resolved": "0.75 eV"}}, "failed": {"barrier for electrons": "an error in a change of 0.83 eV, against a bar of 0.13 and 0.27 for predicting no change"}}, "warnings": "An alloy is one small ordered cell, the interfaces are undoped, and the atoms don't vibrate. Whether a layer could be grown, or would relax its strain, separate or take another structure, is untested. Each bulk layer keeps a centre of inversion, so a ferroelectric is calculated unpolarised. The superlattice's free planes can polarise. In five junctions with a titanate, barring their moves in the plane changed the r²SCAN line-up by up to 0.05 eV. Relaxed in the DFT code's r²SCAN, eleven alloys' lattice constants lay from 0.1% below to 0.8% above the interpolated ones, so an alloy's strains can be out by that much. Two B cations in equal amounts are in rock-salt order, whose gap may be far from a random alloy's. The layers share an AO plane at one interface and a BO₂ plane at the other, and the barriers are the mean of the two. Those planes leave no charge even where the cations' valences differ, so any electron gas is left out.", "definitions": "The barrier for electrons is the second layer's conduction edge less the first's, and that for holes is the first's valence edge less the second's. Of the four methods, the last is the result, and the only one that the check against measurements speaks of. The substrate only sets the lattice in the plane. Strain is positive under tension, against a lattice that in an alloy is interpolated linearly between calculated ones.", "barriers_from_the_first_layer_into_the_second_eV": {"r²SCAN": {"electrons": -0.564, "holes": -0.504}, "HSE06": {"electrons": -0.693, "holes": -0.686}, "dielectric-dependent hybrid": {"electrons": -0.814, "holes": -0.937}, "that hybrid with spin–orbit coupling": {"electrons": -1.401, "holes": -0.895}}, "calculated_alignment": "straddling (type I)", "layers": [{"material": "LaAl₀.₂₅Ga₀.₇₅O₃", "is_an_ordered_model_of_an_alloy": true, "strains_along_the_cell_vectors_in_the_plane_percent": [-2.23, -2.23], "principal_strains_in_the_plane_percent": [-2.23, -2.23], "strain_along_the_growth_percent": 2.13, "mean_bonds_A": {"Al–O": 1.898, "Ga–O": 1.957}, "mean_B_O_B_angles_degrees": {"in the plane": 159.2, "across the plane": 172.3}, "electronic_permittivity_r2scan": 4.58, "share_of_exact_exchange": 0.218, "orbitals_of_the_edges_r2scan": {"valence": {"O 2p": 0.944, "Ga 3d": 0.005, "La 5p": 0.015, "La 5d": 0.023, "La 4f": 0.013}, "conduction": {"O 2s": 0.047, "O 2p": 0.036, "La 5d": 0.889, "La 4f": 0.027}}, "gap_eV": {"r²SCAN": 3.9, "HSE06": 4.807, "dielectric-dependent hybrid": 5.269, "that hybrid with spin–orbit coupling": 5.27}, "structure_before_relaxing_A": {"symbols": ["O", "O", "O", "O", "O", "O", "O", "O", "O", "O", "O", "O", "Al", "Ga", "Ga", "Ga", "La", "La", "La", "La"], "cell": [[5.35, 0.0, 0.0], [0.0, 5.35, 0.0], [0.0, 0.0, 7.844409]], "positions": [[1.20375, 1.47125, -0.196099], [3.87875, 1.20375, 0.196099], [1.47125, 4.14625, -0.196099], [4.14625, 3.87875, 0.196099], [0.267515, 0.0, 1.961102], [2.407485, 2.675, 1.961102], [1.20375, 1.47125, 4.118304], [3.87875, 1.20375, 3.726105], [1.47125, 4.14625, 4.118304], [4.14625, 3.87875, 3.726105], [-0.267515, 0.0, 5.883307], [2.942515, 2.675, 5.883307], [0.0, 0.0, 0.0], [2.675, 2.675, 0.0], [0.0, 0.0, 3.922205], [2.675, 2.675, 3.922205], [2.675, 0.0, 1.961102], [0.0, 2.675, 1.961102], [2.675, 0.0, 5.883307], [0.0, 2.675, 5.883307]]}, "structure_after_relaxing_A": {"symbols": ["O", "O", "O", "O", "O", "O", "O", "O", "O", "O", "O", "O", "Al", "Ga", "Ga", "Ga", "La", "La", "La", "La"], "cell": [[5.35, 0.0, 0.0], [0.0, 5.35, 0.0], [-0.00305, 0.053238, 7.903837]], "positions": [[1.516038, 1.157394, 7.808222], [4.246046, 1.520231, 0.085414], [1.100904, 3.883007, 7.818423], [3.830912, 4.245844, 0.095615], [0.131048, 0.015671, 1.929313], [2.540678, 2.684359, 1.968326], [1.069376, 1.627705, 4.047122], [3.747734, 1.09652, 3.861538], [1.599217, 4.306718, 4.042299], [4.277575, 3.775533, 3.856716], [5.215902, 0.037568, 5.974524], [2.806272, 2.718879, 5.935512], [0.0, 0.0, -0.0], [2.675, 2.675, -0.0], [-0.001525, 0.026619, 3.951919], [2.673475, 2.701619, 3.951919], [2.666865, 0.008477, 1.956338], [0.002183, 2.683575, 1.955215], [2.680085, 0.044762, 5.947499], [-0.005232, 2.719663, 5.948622]]}}, {"material": "BiAlO₃", "is_an_ordered_model_of_an_alloy": false, "strains_along_the_cell_vectors_in_the_plane_percent": [0.0, 0.0], "principal_strains_in_the_plane_percent": [0.0, 0.0], "strain_along_the_growth_percent": -0.19, "mean_bonds_A": {"Al–O": 1.921}, "mean_B_O_B_angles_degrees": {"in the plane": 159.6, "across the plane": 159.1}, "electronic_permittivity_r2scan": 6.09, "share_of_exact_exchange": 0.164, "orbitals_of_the_edges_r2scan": {"valence": {"O 2s": 0.009, "O 2p": 0.839, "Bi 6s": 0.131, "Bi 6p": 0.014}, "conduction": {"O 2s": 0.128, "O 2p": 0.141, "Al 3s": 0.007, "Bi 6p": 0.723}}, "gap_eV": {"r²SCAN": 2.832, "HSE06": 3.427, "dielectric-dependent hybrid": 3.518, "that hybrid with spin–orbit coupling": 2.973}, "structure_before_relaxing_A": {"symbols": ["O", "O", "O", "O", "O", "O", "O", "O", "O", "O", "O", "O", "Al", "Al", "Al", "Al", "Bi", "Bi", "Bi", "Bi"], "cell": [[5.35, 0.0, 0.0], [0.0, 5.35, 0.0], [0.0, 0.0, 7.565]], "positions": [[1.20375, 1.47125, -0.189151], [3.87875, 1.20375, 0.189151], [1.47125, 4.14625, -0.189151], [4.14625, 3.87875, 0.189151], [0.267463, 0.0, 1.89125], [2.407537, 2.675, 1.89125], [1.20375, 1.47125, 3.971651], [3.87875, 1.20375, 3.593349], [1.47125, 4.14625, 3.971651], [4.14625, 3.87875, 3.593349], [-0.267463, 0.0, 5.67375], [2.942463, 2.675, 5.67375], [0.0, 0.0, 0.0], [2.675, 2.675, 0.0], [0.0, 0.0, 3.7825], [2.675, 2.675, 3.7825], [2.675, 0.0, 1.89125], [0.0, 2.675, 1.89125], [2.675, 0.0, 5.67375], [0.0, 2.675, 5.67375]]}, "structure_after_relaxing_A": {"symbols": ["O", "O", "O", "O", "O", "O", "O", "O", "O", "O", "O", "O", "Al", "Al", "Al", "Al", "Bi", "Bi", "Bi", "Bi"], "cell": [[5.35, 0.0, 0.0], [0.0, 5.35, 0.0], [0.0, 0.0, 7.550811]], "positions": [[1.175559, 1.497619, 7.298519], [3.850559, 1.177381, 0.252291], [1.499441, 4.172619, 7.298519], [4.174441, 3.852381, 0.252291], [0.338958, 0.077203, 1.887703], [2.336042, 2.752203, 1.887703], [1.175559, 1.497619, 4.027697], [3.850559, 1.177381, 3.523114], [1.499441, 4.172619, 4.027697], [4.174441, 3.852381, 3.523114], [5.011042, -0.077203, 5.663108], [3.013958, 2.597797, 5.663108], [0.0, 0.0, 0.0], [2.675, 2.675, 0.0], [0.0, 0.0, 3.775405], [2.675, 2.675, 3.775405], [2.707446, -0.194216, 1.887703], [-0.032446, 2.480784, 1.887703], [2.642554, 0.194216, 5.663108], [0.032446, 2.869216, 5.663108]]}}], "superlattice": {"thicknesses_A": {"BiAlO₃": 20.8, "LaAl₀.₂₅Ga₀.₇₅O₃": 25.7}, "atoms_held": [1, 3, 6, 8, 11, 14, 17, 20, 23, 26, 29, 31, 34, 36, 39, 42, 45, 48, 51, 53, 56, 59, 63, 66, 70, 73, 76, 79, 82, 85, 89, 92, 95, 98, 102, 105, 108, 111, 115, 118], "structure_before_relaxing_A": {"symbols": ["O", "O", "O", "O", "O", "O", "O", "O", "O", "O", "O", "O", "O", "O", "O", "O", "O", "O", "O", "O", "O", "O", "O", "O", "O", "O", "O", "O", "O", "O", "O", "O", "O", "Al", "Al", "Al", "Al", "Al", "Al", "Al", "Al", "Al", "Al", "Al", "Bi", "Bi", "Bi", "Bi", "Bi", "Bi", "Bi", "Bi", "Bi", "Bi", "Bi", "O", "O", "O", "O", "O", "O", "O", "O", "O", "O", "O", "O", "O", "O", "O", "O", "O", "O", "O", "O", "O", "O", "O", "O", "O", "O", "O", "O", "O", "O", "O", "O", "O", "O", "O", "O", "O", "O", "O", "Al", "Al", "Al", "Ga", "Ga", "Ga", "Ga", "Ga", "Ga", "Ga", "Ga", "Ga", "Ga", "La", "La", "La", "La", "La", "La", "La", "La", "La", "La", "La", "La", "La"], "cell": [[5.35, 0.0, 0.0], [0.0, 5.35, 0.0], [-0.009913, 0.173024, 46.4522]], "positions": [[1.165646, 1.670642, 46.199909], [1.175559, 1.497619, 7.298519], [1.175559, 1.497619, 14.84933], [3.850559, 1.177381, 7.803102], [3.850559, 1.177381, 15.353913], [1.489528, 4.345642, 46.199909], [1.499441, 4.172619, 7.298519], [1.499441, 4.172619, 14.84933], [4.174441, 3.852381, 7.803102], [4.174441, 3.852381, 15.353913], [0.338958, 0.077203, 1.887703], [0.338958, 0.077203, 9.438514], [0.338958, 0.077203, 16.989325], [2.336042, 2.752203, 1.887703], [2.336042, 2.752203, 9.438514], [2.336042, 2.752203, 16.989325], [1.175559, 1.497619, 4.027697], [1.175559, 1.497619, 11.578508], [1.175559, 1.497619, 19.129319], [3.850559, 1.177381, 3.523114], [3.850559, 1.177381, 11.073925], [3.850559, 1.177381, 18.624736], [1.499441, 4.172619, 4.027697], [1.499441, 4.172619, 11.578508], [1.499441, 4.172619, 19.129319], [4.174441, 3.852381, 3.523114], [4.174441, 3.852381, 11.073925], [4.174441, 3.852381, 18.624736], [5.011042, 5.272797, 5.663108], [5.011042, 5.272797, 13.213919], [3.013958, 2.597797, 5.663108], [3.013958, 2.597797, 13.213919], [3.013958, 2.597797, 20.76473], [-0.0, -0.0, 0.0], [-0.0, 5.35, 7.550811], [-0.0, 5.35, 15.101622], [2.675, 2.675, 7.550811], [2.675, 2.675, 15.101622], [-0.0, 5.35, 3.775405], [-0.0, 5.35, 11.326216], [-0.0, 5.35, 18.877027], [2.675, 2.675, 3.775405], [2.675, 2.675, 11.326216], [2.675, 2.675, 18.877027], [2.707446, 5.155784, 1.887703], [2.707446, 5.155784, 9.438514], [2.707446, 5.155784, 16.989325], [5.317554, 2.480784, 1.887703], [5.317554, 2.480784, 9.438514], [5.317554, 2.480784, 16.989325], [2.642554, 0.194216, 5.663108], [2.642554, 0.194216, 13.213919], [0.032446, 2.869216, 5.663108], [0.032446, 2.869216, 13.213919], [0.032446, 2.869216, 20.76473], [1.518325, 1.117465, 22.645074], [1.515275, 1.170703, 30.548911], [1.512225, 1.223941, 38.452748], [4.245283, 1.53354, 22.826103], [4.242233, 1.586778, 30.72994], [4.239183, 1.640016, 38.633777], [4.246046, 1.520231, 0.085414], [1.103191, 3.843078, 22.655275], [1.100141, 3.896316, 30.559112], [1.097091, 3.949554, 38.462949], [3.830149, 4.259153, 22.836304], [3.827099, 4.312391, 30.740141], [3.824049, 4.365629, 38.643978], [3.830912, 4.245844, 0.095615], [0.130285, 5.37898, 24.670002], [0.127235, 5.432218, 32.573839], [0.124185, 5.485456, 40.477676], [2.539915, 2.697668, 24.709015], [2.536865, 2.750906, 32.612852], [2.533815, 2.804144, 40.516689], [1.068613, 1.641014, 26.787811], [1.065563, 1.694252, 34.691648], [1.062513, 1.74749, 42.595485], [3.746971, 1.109829, 26.602227], [3.743921, 1.163067, 34.506064], [3.740871, 1.216305, 42.409901], [1.598454, 4.320027, 26.782988], [1.595404, 4.373265, 34.686825], [1.592354, 4.426503, 42.590662], [4.276812, 3.788842, 26.597405], [4.273762, 3.84208, 34.501242], [4.270712, 3.895318, 42.405079], [5.218189, 5.347639, 20.811376], [5.215139, 5.400877, 28.715213], [5.212089, 5.454115, 36.61905], [5.209039, 5.507353, 44.522887], [2.805509, 2.732188, 28.676201], [2.802459, 2.785426, 36.580038], [2.799409, 2.838664, 44.483875], [-0.000763, 5.363309, 22.740689], [-0.003813, 5.416547, 30.644526], [-0.006863, 5.469785, 38.548363], [2.674237, 2.688309, 22.740689], [2.671187, 2.741547, 30.644526], [2.668137, 2.794785, 38.548363], [2.675, 2.675, -0.0], [-0.002288, 5.389928, 26.692608], [-0.005338, 5.443166, 34.596445], [-0.008388, 5.496404, 42.500282], [2.672712, 2.714928, 26.692608], [2.669662, 2.768166, 34.596445], [2.666612, 2.821404, 42.500282], [2.666102, 5.371786, 24.697027], [2.663052, 5.425024, 32.600864], [2.660002, 5.478262, 40.504701], [0.00142, 2.696884, 24.695904], [-0.00163, 2.750122, 32.599741], [-0.00468, 2.80336, 40.503578], [2.682372, 5.354833, 20.784351], [2.679322, 5.408071, 28.688188], [2.676272, 5.461309, 36.592025], [2.673222, 5.514547, 44.495862], [-0.005995, 2.732972, 28.689311], [5.340955, 2.78621, 36.593148], [5.337905, 2.839448, 44.496985]]}, "structure_after_relaxing_A": {"symbols": ["O", "O", "O", "O", "O", "O", "O", "O", "O", "O", "O", "O", "O", "O", "O", "O", "O", "O", "O", "O", "O", "O", "O", "O", "O", "O", "O", "O", "O", "O", "O", "O", "O", "Al", "Al", "Al", "Al", "Al", "Al", "Al", "Al", "Al", "Al", "Al", "Bi", "Bi", "Bi", "Bi", "Bi", "Bi", "Bi", "Bi", "Bi", "Bi", "Bi", "O", "O", "O", "O", "O", "O", "O", "O", "O", "O", "O", "O", "O", "O", "O", "O", "O", "O", "O", "O", "O", "O", "O", "O", "O", "O", "O", "O", "O", "O", "O", "O", "O", "O", "O", "O", "O", "O", "O", "Al", "Al", "Al", "Ga", "Ga", "Ga", "Ga", "Ga", "Ga", "Ga", "Ga", "Ga", "Ga", "La", "La", "La", "La", "La", "La", "La", "La", "La", "La", "La", "La", "La"], "cell": [[5.35, 0.0, 0.0], [0.0, 5.35, 0.0], [-0.009913, 0.173024, 46.4522]], "positions": [[1.454294, 1.335956, 46.197986], [1.175559, 1.497619, 7.298519], [1.164518, 1.509061, 14.853815], [3.850559, 1.177381, 7.803102], [3.841546, 1.167118, 15.338872], [1.14972, 4.059811, 46.220861], [1.499441, 4.172619, 7.298519], [1.509244, 4.183064, 14.865956], [4.174441, 3.852381, 7.803102], [4.179158, 3.847045, 15.3505], [0.283055, 0.13852, 1.898247], [0.338958, 0.077203, 9.438514], [0.31912, 0.095429, 16.983435], [2.381506, 2.820286, 1.938301], [2.336042, 2.752203, 9.438514], [2.357172, 2.733611, 16.981304], [1.261987, 1.451218, 4.047781], [1.175559, 1.497619, 11.578508], [1.16982, 1.495528, 19.103102], [3.982686, 1.343215, 3.542793], [3.850559, 1.177381, 11.073925], [3.848376, 1.162034, 18.703803], [1.415139, 4.129057, 4.054252], [1.499441, 4.172619, 11.578508], [1.506666, 4.172082, 19.04349], [4.046678, 4.020221, 3.542771], [4.174441, 3.852381, 11.073925], [4.172511, 3.849587, 18.678681], [5.01793, 5.293487, 5.683273], [5.011042, 5.272797, 13.213919], [3.00738, 2.62397, 5.684888], [3.013958, 2.597797, 13.213919], [2.953445, 2.721991, 20.752924], [0.02555, -0.019426, -0.03301], [0.0, 5.35, 7.550811], [-0.010738, 5.349024, 15.098445], [2.675, 2.675, 7.550811], [2.688306, 2.668607, 15.098346], [-0.007709, 5.374645, 3.803158], [0.0, 5.35, 11.326216], [0.021749, 5.335331, 18.877881], [2.688438, 2.698605, 3.818062], [2.675, 2.675, 11.326216], [2.649071, 2.650321, 18.86634], [2.718136, 5.101711, 1.910507], [2.707446, 5.155784, 9.438514], [2.699159, 5.128798, 16.992243], [5.319808, 2.423627, 1.907691], [5.317554, 2.480784, 9.438514], [5.346236, 2.453408, 17.013138], [2.634214, 0.16224, 5.671313], [2.642554, 0.194216, 13.213919], [0.042374, 2.843195, 5.670641], [0.032446, 2.869216, 13.213919], [-0.07028, 2.822885, 20.801883], [1.525108, 1.113724, 22.619787], [1.515275, 1.170703, 30.548911], [1.506667, 1.223587, 38.430672], [4.249835, 1.538964, 22.810134], [4.242233, 1.586778, 30.72994], [4.228658, 1.622106, 38.635546], [4.232765, 1.515459, 0.129718], [1.104917, 3.845696, 22.617031], [1.100141, 3.896316, 30.559112], [1.10395, 3.948901, 38.441598], [3.831809, 4.260079, 22.901894], [3.827099, 4.312391, 30.740141], [3.835645, 4.347216, 38.646553], [3.848609, 4.238211, 0.148756], [0.156541, 5.3999, 24.662021], [0.127235, 5.432218, 32.573839], [0.158499, 5.480509, 40.46255], [2.511892, 2.682336, 24.699865], [2.536865, 2.750906, 32.612852], [2.496321, 2.797005, 40.502699], [1.06905, 1.643924, 26.802109], [1.065563, 1.694252, 34.691648], [1.091354, 1.704497, 42.618158], [3.751946, 1.120417, 26.599781], [3.743921, 1.163067, 34.506064], [3.757853, 1.220114, 42.33893], [1.594814, 4.322188, 26.785762], [1.595404, 4.373265, 34.686825], [1.562058, 4.383721, 42.609761], [4.268684, 3.800161, 26.571053], [4.273762, 3.84208, 34.501242], [4.251811, 3.899605, 42.332764], [5.145962, 5.217441, 20.790588], [5.209128, 5.396437, 28.713415], [5.212089, 5.454115, 36.61905], [5.110842, 5.497182, 44.499148], [2.812512, 2.739938, 28.673864], [2.802459, 2.785426, 36.580038], [2.894029, 2.83465, 44.46178], [-0.007772, 5.38006, 22.733165], [-0.003813, 5.416547, 30.644526], [-0.002344, 5.462183, 38.541587], [2.671992, 2.689695, 22.725727], [2.671187, 2.741547, 30.644526], [2.664932, 2.786739, 38.542766], [2.65102, 2.646887, -0.026184], [-0.001151, 5.395572, 26.69121], [-0.005338, 5.443166, 34.596445], [-0.018221, 5.481771, 42.480415], [2.668174, 2.71858, 26.689172], [2.669662, 2.768166, 34.596445], [2.675257, 2.806143, 42.482615], [2.664787, 5.379054, 24.711889], [2.663052, 5.425024, 32.600864], [2.658928, 5.45942, 40.489953], [-0.004211, 2.702417, 24.683008], [-0.00163, 2.750122, 32.599741], [-0.004646, 2.785228, 40.488751], [2.66588, 5.381791, 20.794577], [2.678234, 5.411295, 28.692008], [2.676272, 5.461309, 36.592025], [2.658201, 5.501171, 44.461819], [-0.009188, 2.737697, 28.689533], [5.340955, 2.78621, 36.593148], [5.353583, 2.831022, 44.465066]]}}, "run_times": ["r²SCAN relaxation of a strained layer in the DFT code, 4 runs (20 atoms): 28 to 61 s each on 16 vCPUs (AMD EPYC, Intel Xeon).", "r²SCAN bands and permittivity of a strained layer in the DFT code, 2 runs (20 atoms): 58 to 73 s each on 16 vCPUs (AMD EPYC, Intel Xeon).", "r²SCAN, HSE06, dielectric-dependent hybrid and spin–orbit levels of a strained layer in the DFT code, 2 runs (20 atoms): 90 to 286 s each on 16 vCPUs (Intel Xeon).", "r²SCAN relaxation of the superlattice (120 atoms): 298 s on 16 vCPUs (Intel Xeon)."]}